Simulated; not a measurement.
{"series": "Knocking atoms off bare Al(111), then modified (added F: 4 in the cell, or 4.8 per nm²), along the normal", "what_changes": "the kicked atoms", "about": "These values are gathered from the members' own records, and the series may have further members that aren't given here. A pair of members is compared in the methods that have both. The methods disagree on it if two put it in opposite orders, each by more than any stated margin, and it's otherwise too close to tell if one is within that margin. Signs are counted likewise. A percentage is null where the mean size is within the margin. Agreement between methods doesn't show that they're right.", "quantities": [{"quantity": "the least kick that takes it off, in eV", "methods_and_checks": ["Molecular dynamics in r²SCAN in VASP, on few k-points, with each threshold found to within 3%. Where surfaces are compared, each has one site, chosen for its few bonds to the host, and beside a foreign atom if any is. It needn't be the easiest site. A group's atoms all get the same velocity, and the threshold for a recoil of just one of them could be quite different. A sample was searched again in other functionals. Three thresholds in r²SCAN were checked against electron-beam damage. A threshold's largest part is the energy to free an atom, which was checked by 24 elements' cohesive energies, without zero-point or spin–orbit terms. In r²SCAN those are a mean of 0.36 eV (6%) off, and the differences between elements 0.51 eV (25%), of which 94% have the right sign. The three thresholds meet the marks that were set beforehand, but those differences miss theirs, of 20%, so a comparison between elemental solids is rough."], "members": [{"member": "AlF from atom 48, with 3 bonds to F", "r²SCAN": 9.44}, {"member": "AlF from atom 52, with 9 bonds to Al", "note": "It probably has to squeeze past another atom.", "r²SCAN": 5.34}, {"member": "F from atom 61, with 1 bond to Al", "r²SCAN": 7.98}]}, {"quantity": "the frozen removal energy, in eV", "methods_and_checks": ["In VASP, on few k-points. The energy to take the kicked atoms far away with every atom frozen, theirs and the slab's, as single points on the r²SCAN structure. The slab and the free atoms are each neutral, and each the lowest that a few starting spins led to. The other methods start from r²SCAN's electronic states, and only rVV10 has long-range dispersion. Nothing relaxes, so it's more than a desorption energy. It can't be measured."], "members": [{"member": "AlF from atom 48, with 3 bonds to F", "r²SCAN": 6.84, "r²SCAN+rVV10": 6.99, "PBEsol": 6.38, "RPBE": 5.45}, {"member": "AlF from atom 52, with 9 bonds to Al", "r²SCAN": 5.1, "r²SCAN+rVV10": 5.3, "PBEsol": 5.0, "RPBE": 4.03}, {"member": "F from atom 61, with 1 bond to Al", "r²SCAN": 7.03, "r²SCAN+rVV10": 7.05, "PBEsol": 7.27, "RPBE": 6.76}], "agreement": {"margin": 0.1, "all methods": {"on_each_member's_sign": {"agree": 3, "disagree": 0}, "on_each_pair's_order": {"agree": 2, "disagree": 0, "too_close_to_tell": 1}}, "r²SCAN+rVV10 against r²SCAN": {"on_each_member's_sign": {"agree": 3, "disagree": 0}, "on_each_pair's_order": {"agree": 2, "disagree": 0, "too_close_to_tell": 1}, "mean_difference": 0.123, "mean_absolute_difference_as_percent_of_the_mean_size": 2.0, "mean_absolute_difference_in_changes_between_members_as_percent_of_their_mean_size": 9.3}, "PBEsol against r²SCAN": {"on_each_member's_sign": {"agree": 3, "disagree": 0}, "on_each_pair's_order": {"agree": 3, "disagree": 0}, "mean_difference": -0.107, "mean_absolute_difference_as_percent_of_the_mean_size": 4.2, "mean_absolute_difference_in_changes_between_members_as_percent_of_their_mean_size": 36.3}, "RPBE against r²SCAN": {"on_each_member's_sign": {"agree": 3, "disagree": 0}, "on_each_pair's_order": {"agree": 3, "disagree": 0}, "mean_difference": -0.91, "mean_absolute_difference_as_percent_of_the_mean_size": 14.4, "mean_absolute_difference_in_changes_between_members_as_percent_of_their_mean_size": 58.0}}}]}